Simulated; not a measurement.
{"film": "W", "face": "W(110)", "precursor": "W((CH3)3CN)2(N(CH3)2)2", "co_reactants": ["CH3OH"], "about": "A calculated cycle of thermal atomic layer deposition (ALD), in growth on one face of the film itself, so it says nothing of nucleation on another material. Its values are calculated, and use a measurement only where they say so. The precursor and the process may never have been tried, and volatility wasn't calculated. * marks an adsorbed species, (g) a gas and (s) a solid. Formulas show which atoms are joined, and no multiple bonds.", "caveat": "In rev-vdW-DF2's tests of this slab with Cl, CO and an adatom, a finer k-mesh than the energies' moved an energy of adsorption by up to 0.04 eV (2.1%), a wider cell (where the site was the same) by 0.010 eV (0.5%), and more held layers by 0.02 eV (0.8%), where the percentages are of those energies' mean size.", "series": ["Thermal ALD on W(110) with CH3OH, in which the metal's precursor changes", "Thermal ALD on W(110) from W((CH3)3CN)2(N(CH3)2)2, in which the co-reactant changes", "Thermal ALD from W((CH3)3CN)2(N(CH3)2)2 and CH3OH, in which the film or its face changes"], "conditions": "W((CH3)3CN)2(N(CH3)2)2 at 10 Pa for 2 s, then CH3OH at 100 Pa for 10 s, each followed by 5 s in vacuum.", "method": {"slab": "The slab was cut from the crystal at rev-vdW-DF2's lattice (a = 3.172 Å), and is 6.7 Å thick, with its lowest 50% of atoms held.", "dft": "Plane-wave PAW DFT in our DFT code. Each adsorbed fragment and each step was calculated alone on a slab about 11 to 14 Å wide. Learned potentials proposed poses and paths, and rev-vdW-DF2 gave the structures and the adsorbates' harmonic vibrations. r²SCAN+rVV10, optB88-vdW and RPBE are single points on those. optB88-vdW is close kin to rev-vdW-DF2, so their agreement shows little. RPBE has no dispersion, and can leave a molecule unbound on those structures, which acts as a false barrier to its landing, so its kinetics means little for bulky precursors.", "network": "The steps were listed by rule: the loss of each ligand, the scissions of small fragments, chosen transfers of H and of ligands, and the ways to volatile products. A step outside that list may be faster. A metal complex or silane that any of our cycles doses is taken only in the pose in which it lands, even where a step makes it on the face. Some have a form that is lower by 0.2 to about 2 eV, so such a step can be far too slow. A larger ligand breaks down only by the one or two routes that a rough search with the learned potential PET-MAD found easiest, and takes H in one order. That choice matters: for one Ru precursor, adding other cycles' carbon fragments cut the growth 7 to 600 times, and the precursor's own deposition thousands of times.", "rates": "Harmonic transition-state theory, on the adsorbates' own modes less a saddle's lowest, with those under 50 cm⁻¹ raised to that, and ideal gases with their full entropy. There's no tunnelling, and equivalent paths count once. Diffusion and a molecule's landing in its adsorbed state are assumed to have no barrier. An atom joins or leaves a solid, with no barrier, as a bare adatom. On a flat face a lone one usually lies well above the solid, so the last ligand may leave more easily at a real step or island. A metal atom can also do so with one of the face's O, as at a kink, and in a further run with one halogen. Either can give etching, which may or may not be real. Where DFT's layers of a compound film's own elements, or of Al or Zn, gather into islands, atoms also pass straight between those and the solids, which can speed etching as well as growth, though a step's values are a lone adatom's. Other atoms first have to leave theirs.", "simulation": "Our own mean-field rate equations, with 15 sites a nm² and nothing fitted to measurements, ran from the clean face for up to 100 cycles. Residues can go on building up for thousands, so even a growth that isn't marked as still changing may later fall, or stop. By-products never return, one with a metal, Si or B but no C or H leaves no faster than its vapour pressure in that functional allows (where it isn't also a reactant, and the calculated solids and 100 Pa of O2 can make it up; RPBE's is often many powers of ten above the others', and can give false etching), and the face keeps its structure. In a cycle, residues stay on top and block the face, and a solid that their chemical potentials favour is only noted. The precursor was also run by itself, on the steps that all its cycles on this face share, and once more with its metal's carbides, nitrides, oxides and phosphides free to grow and one atomic layer of the film within reach. Any carbon of its own can also become graphite, with no barrier, in a third such run, and in no other. In those three its own O, and its N except on a nitride, are crowded as its other fragments are. No other solid has a surface of its own, so the model can miss the growth of an oxide that ends a real window. The cycles ended sooner only where they repeated exactly, or were very slow to integrate. Any others are marked as still changing if their deposit varied by over 5% plus 0.005 atoms a nm² in the last 30, unless they swing. A swing's mean can depend on the time steps. Bare foreign adatoms that are under 1e-20 a site name no solid, unless the face also holds islands of them, or bare carbon chains.", "crowding": "A fragment's binding weakens as in DFT's layers of it, or of one with the same two or more atoms other than H, and steeply beyond the densest, which a small cell can make too sharp for a large ligand. Any other, and NH3, is raised by the layer's spreading pressure times its van der Waals footprint, and if it's volatile by at most its binding. Any attraction in DFT's layers is left out, unless single atoms gather into islands. A gas with a calculated vapour pressure counts as volatile above 1e-4 Pa, a sharp switch that can itself start or stop the growth. Only this cycle's own layers lend their curves, so another cycle on this face may crowd the same fragment differently. A molecule that may lie on top of the layer takes almost no room, so one that evaporates slowly can pile up past a layer. A metal complex's saddle is raised as its reactants are, and any other by the mean of its two sides. There are no hydrogen bonds between unlike species, so NH3 and H2O are hindered too much. In 5678 of our rev-vdW-DF2 calculations of a fragment or a saddle in a layer of another, made after this rule was chosen, the mean rise was 0.52 eV, and 0.80 eV by this rule, whose mean error was 0.50 eV (77% of the rises' mean size). 40% of those layers were of O, CO, Cl or F, and 75% on pure metals. A full layer can jam, since a step's products need their whole size in it, which can give a false lack of growth. Growth can be very sensitive to those sizes: making one residue 7% smaller cut one cycle's a hundredfold, and giving fragments that differ only in H their own sizes, in place of one, moved some onsets by over 200 K, in several functionals alike. The model also assumes that H crowds only H, that bare metal atoms crowd only each other, that a co-reactant's own O, N, halogen, Si, B, Al or Zn species crowd only each other (but for O beside a halide or oxide precursor), and that all the rest crowd each other. In DFT's layers those groups do crowd each other. The assumption stands in for a real layer's defects and for reactions on top of it, so the groups' amounts can add up to more than a real face holds. One further run has a single group. Where a layer was calculated in two cells, and its lone fragment binds more strongly in the wider one than in the narrower, that gain is left out, as is any smaller repulsion."}, "checks_against_measurements": ["This model missed our pass mark against published processes (70% of each outcome right, and temperatures within 50 K, better than guessing their median and 75% in order). So did an earlier version, whose cases guided its changes. It ran at its own doses, on flat faces, and is fitted to no case, but wasn't built blind to any. Growth counted, self-limited or not, at any temperature that the paper tried, unless one foreign solid stayed favoured. The figures are rev-vdW-DF2's. Its new cases are too few for a pass. Of 6 processes that grew the metal, it grew it in 3, but all of those are just old cases with one more dose. In 6 that grew an oxide or a nitride, it grew no metal, but nothing else either. For 7 precursors, its temperatures of decomposition were a mean 219 K from the published ones (42% of the absolute temperature; +162 K with its sign), or 120 K (23%; +40 K) if their carbon can become graphite, against 85 K for guessing their median. Many of the published ones are only upper bounds, and one is disputed. On the old cases, which are no test of the changes, it grew the metal in 19 of the 24 that did (RPBE in 4, and rev-vdW-DF2 in 2 if every adsorbate crowds every other), and wrongly in 3 of the 11 that didn't. It was off by 78 K (16%; +58 K) in 18 lowest reported temperatures of growth, against 47 K for guessing, and by 267 K (50%; +255 K) in 8 of decomposition, or 126 K (24%; +37 K) with graphite, against 86 K. Temperatures outside 50 to 650 °C count as those ends, and without graphite 9 of the 15 precursors didn't decompose below 650 °C. Most of the processes that grew the metal burn the ligands of Ru, Rh or Ir, and none confirms the model's growth from a chloride, or of a silicide or an aluminide.", "The model also missed our pass mark on published processes for Co, Cu, Ni, Pt, W and four nitrides, with no silicide or aluminide among them. They were listed beforehand, but the model was then changed after runs on closely related cycles, and a few weren't calculated. In rev-vdW-DF2 it grew the metal in 13 of 15 that did (7 if every adsorbate crowds every other, and 4 in RPBE), though two of those were only a Cu precursor's own decomposition. The count stayed at 13 until more of nitrogen's steps were added, which made it 14, but that came after these results had been seen, so the gain is no test. It grew the metal in just 2 of 12 more that had been set aside as poorer tests. It grew a conducting nitride in 2 of 10 that did, and only from 450 °C. Of 28 that gave an oxide, another nitride or nothing, it wrongly grew the conductor in 11 (4 with that crowding), and nothing in 14. With O₂ or O₃ as the only co-reactant, all 12 processes of Co, Cu, Ni and W really gave oxides, but it gave the metal in 7. It was off by a mean 122 K (23% of the absolute temperature; +89 K with its sign) in 11 lowest reported temperatures of growth, most of all on the nitrides, against 79 K for guessing their median. In 11 temperatures of decomposition, many only bounds and none on Cu or Ni, it was off by 264 K (51%; +264 K), or 135 K (26%; +84 K) with graphite, against 66 K. Those figures count as 650 °C the 2 that didn't grow below that, and the 7 that didn't decompose (1 with graphite).", "Against the tabulated enthalpies of 26 whole reactions of 12 precursors (halides, carbonyls and RuO₄), for each molecule of precursor, the mean absolute error was 1.57 eV (47% of the mean size) in rev-vdW-DF2, 1.59 (47%) in r²SCAN+rVV10, 1.94 (57%) in optB88-vdW and 1.76 (52%) in RPBE. Every one was too far uphill in every method, so the methods' spread doesn't show this error. VASP repeated three of them in all but RPBE, and was a further 0.05 to 0.36 eV uphill (2% to 13% of the error). In rev-vdW-DF2, 93 differences between them of over 0.3 eV (5.1 on average) were 15% off, and 95% had the right sign. So rev-vdW-DF2 missed our pass mark (0.5 eV and 15%). For 3 that burn two precursors' ligands, the mean absolute error was 5.53 eV (8.9% of the mean size) in rev-vdW-DF2, 4.46 (7.1%) in r²SCAN+rVV10, 5.67 (9.1%) in optB88-vdW and 4.88 (7.8%) in RPBE. So rev-vdW-DF2 missed our pass mark (the same).", "Against 15 barriers of small molecules on Ru, Rh, Ir and NiAl, derived from measurements (three are those of functionals that match molecular beams, one of them RPBE), the mean absolute error was 0.41 eV (46% of the mean size) in rev-vdW-DF2, 0.50 (55%) in r²SCAN+rVV10, 0.35 (39%) in optB88-vdW and 0.16 (18%) in RPBE. On average rev-vdW-DF2 put the 7 from the gas 0.56 eV (77%) too low, the 5 splittings on the surface 0.29 eV (31%) too low and the 3 recombinations 0.28 eV (22%) too high. In rev-vdW-DF2, 29 differences between them of over 0.2 eV (0.87 on average) were 58% off, and 86% had the right sign. So rev-vdW-DF2 missed our pass mark (0.2 eV and 25%, with differences under 50% off and 85% right in sign). RPBE met it. Trends between faces are barely tested. No measured case had a halogen, a precursor or a large ligand, or was on Mo or a silicide.", "Against 9 binding energies of H, O and small molecules on Ru, Rh and Ir, derived from measurements, the mean absolute error was 0.33 eV (29% of the mean size) in rev-vdW-DF2, 0.49 (43%) in r²SCAN+rVV10, 0.33 (29%) in optB88-vdW and 0.29 (25%) in RPBE. In rev-vdW-DF2, all of them were too strong. RPBE's error is mostly that of NH₃ and two alkanes, which it binds too weakly or not at all. In rev-vdW-DF2, 7 differences between them of over 0.2 eV (0.61 on average) were 25% off, and 100% had the right sign. So rev-vdW-DF2 missed our pass mark (0.2 eV and 25%, with differences under 50% off and 85% right in sign). Trends between faces are barely tested. No measured case had a halogen, a precursor or a large ligand, or was on Mo or a compound."], "this_network": {"fragments": 91, "steps": {"with a saddle": 141, "with no saddle on their lowest proposed path": 3, "with an estimated top": 2}, "layers": 18}, "how_steps_are_given": "Each functional's list is the reaction energy and the barrier (electronic, in eV), and log10 of the rate constant per second at 200, 300 and 400 °C. All are for the bare face, and count from reactants that lie apart, so crowding changes them. A rate is the constant times each reactant's coverage, and a landing's is for one site at its dose's pressure. The bonds and the prefactor are rev-vdW-DF2's, and the prefactor goes with the electronic barrier at 300 °C. The lists of fastest steps rank only scissions, chosen transfers and desorption, and not additions or most other reverse steps, which may be faster.", "cycle": {"simulation": "rev-vdW-DF2's at 400 °C", "outcome": "no growth of W, with solid C favoured", "route": "A closed route for one unit of film, which doesn't run at any useful rate. It's pieced together from the commonest steps in any of that simulation's cycles, with a preference for taking up a co-reactant and for ordinary by-products.", "net": {"reaction": "W((CH3)3CN)2(N(CH3)2)2(g) + CH3OH(g) → W(s) + HN(CH3)2(g) + CH3NCH2(g) + 2 CH3CN(g) + CO(g) + 4 CH4(g)", "electronic energy, and free energy at 200, 300 and 400 °C with each gas at 1 bar, in eV": {"rev-vdW-DF2": [3.28, -2.35, -3.39, -4.42], "r²SCAN+rVV10": [3.46, -2.17, -3.22, -4.25], "optB88-vdW": [3.33, -2.3, -3.35, -4.38], "RPBE": [1.31, -4.32, -5.36, -6.39]}, "agreement": "The functionals agree on the sign at 300 °C, where they differ by up to 2.14 eV, or 56% of its mean size.", "by_other_methods": {"about": "Enthalpy at 298 K, partly from measurement. The gases and the solid's free atoms are in each method, in Gaussians, with rev-vdW-DF2's vibrations. The atoms condense by their elements' measured enthalpies of sublimation (CRC Handbook, 2000), and a compound forms from its elements in rev-vdW-DF2. It has no spin–orbit coupling, whose lowering of a heavy atom would put deposition further downhill. No rate or simulation uses it. Against the tabulated enthalpies of 12 reductions of gaseous halides and oxides by H₂, the mean absolute error was 0.46 eV (20% of the mean size) in ωB97M-V, 0.55 (23%) in ωB97M(2) and 0.35 (15%) in CCSD(T). So ωB97M-V missed our pass mark (0.5 eV and 15%). On the 26 reactions by which the slabs' methods were checked, the mean absolute error was 0.72 eV (21% of the mean size) in ωB97M-V, 0.85 (25%) in ωB97M(2) and 0.32 (9.4%) in CCSD(T). On the 3 that burn ligands, the mean absolute error was 1.68 eV (2.7% of the mean size) in ωB97M-V, 1.68 (2.7%) in ωB97M(2) and 0.32 (2.1%) in CCSD(T) (on the 1 that gave a value). No scored case had Rh or Ir.", "enthalpy_at_25_°C_eV": {"ωB97M-V": 1.5, "ωB97M(2)": 2.4}}}, "doses": [{"dose": "W((CH3)3CN)2(N(CH3)2)2", "sum": "W((CH3)3CN)2(N(CH3)2)2(g) → W(s) + HN(CH3)2(g) + CH3NCH2(g) + 2 CH3CN(g) + 2 C2* + 12 H*", "steps": [{"step": "W((CH3)3CN)2(N(CH3)2)2(g) → W((CH3)3CN)2(N(CH3)2)2*", "rev-vdW-DF2": [-4.58, 0.0, 3.6, 3.6, 3.5], "r²SCAN+rVV10": [-5.2, 0.0, 3.6, 3.6, 3.5], "optB88-vdW": [-4.61, 0.0, 3.6, 3.6, 3.5], "RPBE": [-0.61, 0.0, -0.2, -1.4, -2.1]}, {"step": "W((CH3)3CN)2(N(CH3)2)2* → W((CH3)3CN)2(N(CH3)2)* + N(CH3)2*", "rev-vdW-DF2": [-0.97, 0.19, 12.0, 12.3, 12.5], "r²SCAN+rVV10": [-1.11, 0.18, 12.1, 12.4, 12.6], "optB88-vdW": [-0.86, 0.2, 11.9, 12.2, 12.5], "RPBE": [-1.41, 0.0, 13.0, 13.1, 13.1], "bonds_at_the_saddle": "W–N 3.57 Å", "log10_prefactor": 14.0}, {"step": "W((CH3)3CN)2(N(CH3)2)* → W((CH3)3CN)(N(CH3)2)* + (CH3)3CN*", "rev-vdW-DF2": [-1.21, 2.3, 4.1, 5.3], "r²SCAN+rVV10": [-1.32, 2.3, 4.1, 5.4], "optB88-vdW": [-1.2, 1.1, 1.4, 3.3, 4.7], "RPBE": [-1.25, 1.58, -3.8, -0.9, 1.1], "bonds_at_the_saddle": "W–N 2.63 Å", "log10_prefactor": 13.0}, {"step": "W((CH3)3CN)(N(CH3)2)* → W(N(CH3)2)* + (CH3)3CN*", "rev-vdW-DF2": [0.12, 0.59, 6.5, 7.6, 8.3], "r²SCAN+rVV10": [0.09, 0.55, 7.0, 8.0, 8.7], "optB88-vdW": [0.19, 0.66, 5.8, 7.0, 7.8], "RPBE": [0.27, 0.79, 4.4, 5.8, 6.8], "bonds_at_the_saddle": "W–C 2.60 Å", "log10_prefactor": 12.8}, {"step": "(CH3)3CN* → CH3C(CH2)(CH3)N* + H*", "times": "2", "rev-vdW-DF2": [-0.32, 0.85, 5.2, 6.5, 7.4], "r²SCAN+rVV10": [-0.48, 0.87, 5.0, 6.4, 7.3], "optB88-vdW": [-0.18, 0.95, 4.1, 5.6, 6.7], "RPBE": [-0.12, 0.98, 3.8, 5.3, 6.4], "bonds_at_the_saddle": "C–H 1.56 Å", "log10_prefactor": 14.0}, {"step": "CH3C(CH2)(CH3)N* → CH3C(CH3)N* + CH2*", "times": "2", "rev-vdW-DF2": [-0.38, 0.55, 8.2, 9.2, 9.8], "r²SCAN+rVV10": [-0.45, 0.53, 8.4, 9.3, 9.9], "optB88-vdW": [-0.34, 0.59, 7.8, 8.8, 9.5], "RPBE": [-0.37, 0.59, 7.7, 8.7, 9.5], "bonds_at_the_saddle": "C–C 2.09 Å", "log10_prefactor": 14.0}, {"step": "CH3C(CH3)N* → CH3C(CH2)N* + H*", "times": "2", "rev-vdW-DF2": [-0.7, 0.57, 8.0, 8.9, 9.5], "r²SCAN+rVV10": [-0.9, 0.59, 7.8, 8.7, 9.3], "optB88-vdW": [-0.58, 0.65, 7.2, 8.2, 8.9], "RPBE": [-0.59, 0.64, 7.3, 8.3, 9.0], "bonds_at_the_saddle": "C–H 1.54 Å", "log10_prefactor": 13.9}, {"step": "CH3C(CH2)N* → CH3C(CH)N* + H*", "times": "2", "rev-vdW-DF2": [-0.54, 0.35, 10.4, 10.9, 11.2], "r²SCAN+rVV10": [-0.64, 0.35, 10.4, 10.9, 11.3], "optB88-vdW": [-0.54, 0.39, 10.0, 10.6, 11.0], "RPBE": [-0.55, 0.37, 10.2, 10.7, 11.1], "bonds_at_the_saddle": "C–H 1.53 Å", "log10_prefactor": 14.0}, {"step": "CH3C(CH)N* → CH3CN* + CH*", "times": "2", "rev-vdW-DF2": [-0.93, 0.64, 7.1, 8.2, 8.9], "r²SCAN+rVV10": [-1.23, 0.55, 8.1, 9.0, 9.6], "optB88-vdW": [-0.84, 0.73, 6.1, 7.3, 8.2], "RPBE": [-0.96, 0.71, 6.3, 7.6, 8.4], "bonds_at_the_saddle": "C–C 1.91 Å", "log10_prefactor": 13.8}, {"step": "N(CH3)2* → CH3NCH2* + H*", "rev-vdW-DF2": [-0.93, 0.49, 8.7, 9.4, 9.9], "r²SCAN+rVV10": [-1.16, 0.49, 8.6, 9.3, 9.8], "optB88-vdW": [-0.8, 0.57, 7.8, 8.7, 9.3], "RPBE": [-0.86, 0.54, 8.1, 8.9, 9.5], "bonds_at_the_saddle": "C–H 1.47 Å", "log10_prefactor": 13.7}, {"step": "CH3NCH2* → CH3NCH2(g)", "rev-vdW-DF2": [2.82, 2.82, -11.9, -6.8, -3.1], "r²SCAN+rVV10": [3.19, 3.19, -15.8, -9.9, -5.9], "optB88-vdW": [2.71, 2.71, -10.7, -5.8, -2.3], "RPBE": [1.78, 1.78, -0.8, 2.4, 4.7], "log10_prefactor": 18.1}, {"step": "CH3CN* → CH3CN(g)", "times": "2", "rev-vdW-DF2": [3.48, 3.48, -19.2, -12.9, -8.4], "r²SCAN+rVV10": [3.9, 3.9, -23.8, -16.6, -11.6], "optB88-vdW": [3.31, 3.31, -17.5, -11.4, -7.2], "RPBE": [2.53, 2.53, -9.1, -4.6, -1.3], "log10_prefactor": 17.7}, {"step": "CH2* → CH* + H*", "times": "2", "rev-vdW-DF2": [-0.88, 0.18, 11.9, 12.1, 12.2], "r²SCAN+rVV10": [-1.08, 0.09, 12.8, 12.9, 12.9], "optB88-vdW": [-0.86, 0.22, 11.4, 11.7, 11.9], "RPBE": [-0.92, 0.15, 12.2, 12.3, 12.5], "bonds_at_the_saddle": "C–H 1.46 Å", "log10_prefactor": 13.7}, {"step": "CH* → C* + H*", "times": "4", "rev-vdW-DF2": [0.11, 1.28, 0.6, 2.8, 4.4], "r²SCAN+rVV10": [0.01, 1.27, 0.7, 2.9, 4.4], "optB88-vdW": [0.17, 1.33, 0.1, 2.3, 4.0], "RPBE": [0.25, 1.32, 0.2, 2.5, 4.1], "bonds_at_the_saddle": "C–H 1.58 Å", "log10_prefactor": 14.1}, {"step": "W(N(CH3)2)* + H* → W* + HN(CH3)2*", "note": "Its top is the highest of several saddles.", "rev-vdW-DF2": [0.62, 1.22, -0.9, 1.7, 3.5], "r²SCAN+rVV10": [0.69, 1.3, -1.7, 1.0, 2.9], "optB88-vdW": [0.58, 1.19, -0.5, 2.0, 3.7], "RPBE": [0.43, 0.99, 1.6, 3.7, 5.2], "bonds_at_the_saddle": "W–N 2.80 Å, N–H 1.04 Å", "log10_prefactor": 12.4}, {"step": "HN(CH3)2* → HN(CH3)2(g)", "rev-vdW-DF2": [1.4, 1.4, 3.0, 5.4, 7.0], "r²SCAN+rVV10": [1.57, 1.57, 1.2, 3.9, 5.8], "optB88-vdW": [1.43, 1.43, 2.7, 5.1, 6.8], "RPBE": [0.56, 0.56, 11.9, 12.7, 13.1], "log10_prefactor": 17.7}, {"step": "2 C* → C2*", "times": "2", "rev-vdW-DF2": [-0.17, 1.71, -4.8, -1.7, 0.5], "r²SCAN+rVV10": [-0.07, 1.87, -6.5, -3.1, -0.7], "optB88-vdW": [-0.24, 1.65, -4.1, -1.1, 1.0], "RPBE": [-0.37, 1.5, -2.5, 0.2, 2.2], "bonds_at_the_saddle": "C–C 2.04 Å", "log10_prefactor": 13.4}, {"step": "W* → W(s)", "reaction_energy_eV": {"rev-vdW-DF2": -1.3, "r²SCAN+rVV10": -1.36, "optB88-vdW": -1.22, "RPBE": -1.2}}]}, {"dose": "CH3OH", "sum": "CH3OH(g) + 2 C2* + 12 H* → CO(g) + 4 CH4(g)", "steps": [{"step": "CH3OH(g) → CH3OH*", "rev-vdW-DF2": [-0.9, 0.0, 5.2, 5.1, 5.1], "r²SCAN+rVV10": [-1.05, 0.0, 5.2, 5.1, 5.1], "optB88-vdW": [-0.92, 0.0, 5.2, 5.1, 5.1], "RPBE": [-0.32, 0.0, 4.8, 4.4, 4.2]}, {"step": "CH3OH* → CH3O* + H*", "rev-vdW-DF2": [-1.48, 0.32, 10.9, 11.2, 11.4], "r²SCAN+rVV10": [-1.67, 0.31, 10.9, 11.2, 11.4], "optB88-vdW": [-1.46, 0.37, 10.3, 10.7, 11.0], "RPBE": [-1.22, 0.47, 9.3, 9.9, 10.3], "bonds_at_the_saddle": "O–H 1.19 Å", "log10_prefactor": 14.0}, {"step": "CH3O* → CH3* + O*", "rev-vdW-DF2": [-1.65, 1.12, 2.7, 4.7, 6.1], "r²SCAN+rVV10": [-1.87, 1.24, 1.5, 3.6, 5.2], "optB88-vdW": [-1.54, 1.11, 2.9, 4.8, 6.1], "RPBE": [-1.54, 1.08, 3.1, 5.0, 6.3], "bonds_at_the_saddle": "C–O 1.98 Å", "log10_prefactor": 14.5}, {"step": "C2* → 2 C*", "times": "2", "rev-vdW-DF2": [0.17, 1.89, -6.3, -2.8, -0.4], "r²SCAN+rVV10": [0.07, 1.94, -6.9, -3.3, -0.8], "optB88-vdW": [0.24, 1.89, -6.3, -2.8, -0.4], "RPBE": [0.37, 1.86, -6.0, -2.6, -0.2], "bonds_at_the_saddle": "C–C 2.04 Å", "log10_prefactor": 13.8}, {"step": "C* + H* → CH*", "times": "3", "rev-vdW-DF2": [-0.11, 1.17, 1.2, 3.3, 4.8], "r²SCAN+rVV10": [-0.01, 1.26, 0.3, 2.6, 4.2], "optB88-vdW": [-0.17, 1.16, 1.3, 3.4, 4.9], "RPBE": [-0.25, 1.06, 2.4, 4.3, 5.7], "bonds_at_the_saddle": "C–H 1.58 Å", "log10_prefactor": 13.6}, {"step": "CH* + H* → CH2*", "times": "3", "rev-vdW-DF2": [0.88, 1.07, 1.9, 3.9, 5.3], "r²SCAN+rVV10": [1.08, 1.17, 0.8, 3.0, 4.5], "optB88-vdW": [0.86, 1.09, 1.7, 3.7, 5.1], "RPBE": [0.92, 1.08, 1.8, 3.8, 5.2], "bonds_at_the_saddle": "C–H 1.46 Å", "log10_prefactor": 13.2}, {"step": "CH2* + H* → CH3*", "times": "3", "rev-vdW-DF2": [0.43, 2.6, 4.5, 5.9], "r²SCAN+rVV10": [0.52, 1.14, 1.2, 3.4, 4.9], "optB88-vdW": [0.39, 1.0, 2.7, 4.6, 6.0], "RPBE": [0.39, 2.6, 4.5, 5.9], "bonds_at_the_saddle": "C–H 1.69 Å", "log10_prefactor": 13.4}, {"step": "CH3* + H* → CH4*", "times": "4", "rev-vdW-DF2": [0.86, 1.56, -2.5, 0.6, 2.7], "r²SCAN+rVV10": [1.15, 1.82, -5.2, -1.7, 0.7], "optB88-vdW": [0.69, 1.47, -1.5, 1.3, 3.3], "RPBE": [0.42, 1.4, -0.8, 2.0, 3.9], "bonds_at_the_saddle": "C–H 1.50 Å", "log10_prefactor": 14.3}, {"step": "CH4* → CH4(g)", "times": "4", "rev-vdW-DF2": [0.12, 0.12, 11.3, 11.3, 11.3], "r²SCAN+rVV10": [0.15, 0.15, 11.0, 11.0, 11.1], "optB88-vdW": [0.15, 0.15, 10.9, 11.0, 11.0], "RPBE": [-0.07, 0.0, 13.0, 13.0, 12.7], "log10_prefactor": 12.4}, {"step": "C* + O* → CO*", "rev-vdW-DF2": [1.85, 2.49, -13.0, -8.4, -5.2], "r²SCAN+rVV10": [2.06, 2.76, -15.9, -10.8, -7.2], "optB88-vdW": [1.81, 2.45, -12.6, -8.0, -4.9], "RPBE": [1.53, 2.36, -11.6, -7.2, -4.2], "bonds_at_the_saddle": "C–O 1.88 Å", "log10_prefactor": 13.5}, {"step": "CO* → CO(g)", "rev-vdW-DF2": [2.05, 2.05, -5.1, -1.4, 1.2], "r²SCAN+rVV10": [2.33, 2.33, -8.1, -3.9, -1.0], "optB88-vdW": [1.95, 1.95, -4.0, -0.5, 1.9], "RPBE": [1.52, 1.52, 0.5, 3.2, 5.1], "log10_prefactor": 16.6}]}]}, "competing_reactions": {"fastest_steps_of_each_reactant_and_ligand": {"W((CH3)3CN)2(N(CH3)2)2*": [{"step": "W((CH3)3CN)2(N(CH3)2)2* → W((CH3)3CN)2(N(CH3)2)* + N(CH3)2*", "values": "as above"}, {"step": "W((CH3)3CN)2(N(CH3)2)2* → W(CH3C(CH2)(CH3)N)((CH3)3CN)(N(CH3)2)2* + H*", "rev-vdW-DF2": [-0.68, 0.55, 8.5, 9.3, 9.8], "r²SCAN+rVV10": [-0.81, 0.58, 8.1, 9.0, 9.6], "optB88-vdW": [-0.56, 0.64, 7.5, 8.5, 9.2], "RPBE": [-0.55, 0.68, 7.1, 8.2, 8.9], "bonds_at_the_saddle": "C–H 1.51 Å", "log10_prefactor": 14.1}, {"step": "W((CH3)3CN)2(N(CH3)2)2* → W((CH3)3CN)2(CH3NCH2)(N(CH3)2)* + H*", "rev-vdW-DF2": [-1.07, 0.54, 8.3, 9.1, 9.7], "r²SCAN+rVV10": [-1.29, 0.51, 8.5, 9.3, 9.8], "optB88-vdW": [-0.92, 0.7, 6.6, 7.7, 8.5], "RPBE": [-1.03, 0.88, 4.7, 6.1, 7.1], "bonds_at_the_saddle": "C–H 1.54 Å", "log10_prefactor": 13.8}, {"step": "W((CH3)3CN)2(N(CH3)2)2* → W((CH3)3CN)2(N(CH3)2)2(g)", "rev-vdW-DF2": [4.58, 4.58, -25.4, -16.9, -10.9], "r²SCAN+rVV10": [5.2, 5.2, -32.0, -22.3, -15.5], "optB88-vdW": [4.61, 4.61, -25.8, -17.2, -11.1], "RPBE": [0.61, 0.61, 13.0, 13.1, 13.1], "log10_prefactor": 23.4}], "CH3OH*": [{"step": "CH3OH* → CH3O* + H*", "values": "as above"}, {"step": "CH3OH* → CH3OH(g)", "rev-vdW-DF2": [0.9, 0.9, 7.2, 8.7, 9.7], "r²SCAN+rVV10": [1.05, 1.05, 5.6, 7.4, 8.6], "optB88-vdW": [0.92, 0.92, 7.0, 8.5, 9.6], "RPBE": [0.32, 0.32, 13.0, 13.1, 13.1], "log10_prefactor": 16.6}, {"step": "N(CH3)2* + CH3OH* → HN(CH3)2* + CH3O*", "rev-vdW-DF2": [-0.74, 0.46, 7.8, 8.7, 9.3], "r²SCAN+rVV10": [-0.8, 0.51, 7.3, 8.3, 8.9], "optB88-vdW": [-0.78, 0.43, 8.2, 9.0, 9.5], "RPBE": [-0.72, 0.41, 8.4, 9.1, 9.7], "bonds_at_the_saddle": "O–H 0.99 Å, N–H 2.35 Å", "log10_prefactor": 12.7}], "(CH3)3CN*": [{"step": "(CH3)3CN* → CH3C(CH2)(CH3)N* + H*", "values": "as above"}], "N(CH3)2*": [{"step": "N(CH3)2* → CH3NCH2* + H*", "values": "as above"}, {"step": "N(CH3)2* + CH3OH* → HN(CH3)2* + CH3O*", "values": "as above"}]}, "the_precursor_alone": {"about": "One dose and purge of the precursor on the clean face at 400 °C, in rev-vdW-DF2's simulation.", "gases_given_off_less_taken_up_per_nm2": {"H2(g)": 11, "W((CH3)3CN)2(N(CH3)2)2(g)": -0.76, "N2(g)": 0.04, "CH3C(CH2)CH3(g)": 0.0084}, "left_on_each_nm2": {"C2*": 4.5, "N*": 2.9, "C*": 0.061}, "one_of_its_routes": "W((CH3)3CN)2(N(CH3)2)2(g) → W(s) + 15 H2(g) + 6 C2* + 4 N*", "steps": [{"step": "W((CH3)3CN)2(N(CH3)2)2(g) → W((CH3)3CN)2(N(CH3)2)2*", "values": "as above"}, {"step": "W((CH3)3CN)2(N(CH3)2)2* → W((CH3)3CN)2(N(CH3)2)* + N(CH3)2*", "values": "as above"}, {"step": "W((CH3)3CN)2(N(CH3)2)* → W((CH3)3CN)2* + N(CH3)2*", "rev-vdW-DF2": [-0.44, 0.96, 2.8, 4.5, 5.7], "r²SCAN+rVV10": [-0.4, 2.3, 4.1, 5.3], "optB88-vdW": [-0.46, 1.0, 2.4, 4.1, 5.4], "RPBE": [-0.55, 1.39, -1.8, 0.7, 2.5], "bonds_at_the_saddle": "W–N 2.59 Å", "log10_prefactor": 12.9}, {"step": "W((CH3)3CN)2* → W(CH3C(CH2)(CH3)N)((CH3)3CN)* + H*", "rev-vdW-DF2": [-0.76, 0.68, 6.2, 7.1, 7.8], "r²SCAN+rVV10": [-1.08, 0.5, 8.2, 8.8, 9.2], "optB88-vdW": [-0.46, 0.98, 3.1, 4.5, 5.6], "RPBE": [0.06, 1.5, -2.4, 0.0, 1.7], "bonds_at_the_saddle": "C–H 1.41 Å", "log10_prefactor": 13.2}, {"step": "W(CH3C(CH2)(CH3)N)((CH3)3CN)* → W((CH3)3CN)* + CH3C(CH2)(CH3)N*", "rev-vdW-DF2": [-0.15, 0.86, 5.2, 6.9, 8.0], "r²SCAN+rVV10": [-0.23, 3.6, 5.5, 6.9], "optB88-vdW": [-0.17, 0.74, 6.5, 7.9, 8.9], "RPBE": [-0.37, 0.4, 10.2, 10.9, 11.5], "bonds_at_the_saddle": "W–C 3.19 Å", "log10_prefactor": 14.5}, {"step": "W((CH3)3CN)* → W(CH3C(CH2)(CH3)N)* + H*", "rev-vdW-DF2": [-0.2, 0.68, 6.5, 7.6, 8.3], "r²SCAN+rVV10": [-0.3, 0.7, 6.3, 7.4, 8.2], "optB88-vdW": [-0.15, 0.75, 5.8, 7.0, 7.8], "RPBE": [-0.17, 0.72, 6.1, 7.2, 8.0], "bonds_at_the_saddle": "C–H 1.49 Å", "log10_prefactor": 13.5}, {"step": "W(CH3C(CH2)(CH3)N)* → W* + CH3C(CH2)(CH3)N*", "rev-vdW-DF2": [-0.29, 0.15, 11.0, 11.3, 11.5], "r²SCAN+rVV10": [-0.36, 0.14, 11.1, 11.4, 11.6], "optB88-vdW": [-0.22, 0.16, 10.8, 11.1, 11.4], "RPBE": [-0.25, 0.21, 10.4, 10.8, 11.0], "bonds_at_the_saddle": "W–C 2.58 Å", "log10_prefactor": 12.6}, {"step": "CH3C(CH2)(CH3)N* → CH3C(CH3)N* + CH2*", "times": "2", "values": "as above"}, {"step": "CH3C(CH3)N* → CH3C(CH2)N* + H*", "times": "2", "values": "as above"}, {"step": "CH3C(CH2)N* → CH3C(CH)N* + H*", "times": "2", "values": "as above"}, {"step": "CH3C(CH)N* → CH3CN* + CH*", "times": "2", "values": "as above"}, {"step": "N(CH3)2* → CH3NCH2* + H*", "times": "2", "values": "as above"}, {"step": "CH3NCH2* → CH3NCH* + H*", "times": "2", "rev-vdW-DF2": [-0.7, 0.27, 11.2, 11.6, 11.9], "r²SCAN+rVV10": [-0.89, 0.28, 11.1, 11.5, 11.8], "optB88-vdW": [-0.64, 0.3, 11.0, 11.4, 11.7], "RPBE": [-0.67, 0.29, 11.0, 11.4, 11.7], "bonds_at_the_saddle": "C–H 1.63 Å", "log10_prefactor": 14.0}, {"step": "CH3NCH* → CH3N* + CH*", "times": "2", "rev-vdW-DF2": [-1.26, 0.59, 7.2, 8.2, 8.9], "r²SCAN+rVV10": [-1.36, 0.69, 6.2, 7.4, 8.2], "optB88-vdW": [-1.29, 0.53, 7.8, 8.7, 9.4], "RPBE": [-1.3, 0.57, 7.4, 8.4, 9.1], "bonds_at_the_saddle": "C–N 2.00 Å", "log10_prefactor": 13.4}, {"step": "CH3CN* → CH2CN* + H*", "times": "2", "rev-vdW-DF2": [0.31, 0.92, 4.6, 6.1, 7.1], "r²SCAN+rVV10": [0.25, 0.96, 4.1, 5.7, 6.8], "optB88-vdW": [0.38, 1.0, 3.7, 5.4, 6.5], "RPBE": [0.41, 1.05, 3.2, 4.9, 6.1], "bonds_at_the_saddle": "C–H 1.59 Å", "log10_prefactor": 14.1}, {"step": "CH2CN* → CHCN* + H*", "times": "2", "rev-vdW-DF2": [-0.27, 0.78, 6.0, 7.2, 8.1], "r²SCAN+rVV10": [-0.45, 0.71, 6.8, 7.9, 8.6], "optB88-vdW": [-0.16, 0.89, 4.8, 6.2, 7.2], "RPBE": [-0.13, 0.92, 4.5, 6.0, 7.0], "bonds_at_the_saddle": "C–H 1.43 Å", "log10_prefactor": 14.1}, {"step": "CHCN* → CN* + CH*", "times": "2", "rev-vdW-DF2": [-1.27, 0.35, 9.8, 10.4, 10.8], "r²SCAN+rVV10": [-1.48, 0.36, 9.7, 10.3, 10.8], "optB88-vdW": [-1.31, 0.33, 10.0, 10.6, 11.0], "RPBE": [-1.34, 0.35, 9.8, 10.4, 10.8], "bonds_at_the_saddle": "C–C 1.94 Å", "log10_prefactor": 13.5}, {"step": "CH3N* → CH2N* + H*", "times": "2", "rev-vdW-DF2": [-0.19, 0.52, 8.1, 8.8, 9.3], "r²SCAN+rVV10": [-0.3, 0.49, 8.4, 9.1, 9.6], "optB88-vdW": [-0.13, 0.6, 7.2, 8.1, 8.7], "RPBE": [-0.11, 0.62, 7.0, 7.9, 8.6], "bonds_at_the_saddle": "C–H 1.56 Å", "log10_prefactor": 13.4}, {"step": "CH2N* → HCN* + H*", "times": "2", "rev-vdW-DF2": [-0.84, 0.38, 10.5, 10.9, 11.3], "r²SCAN+rVV10": [-1.12, 0.27, 11.6, 11.9, 12.1], "optB88-vdW": [-0.72, 0.49, 9.3, 10.0, 10.5], "RPBE": [-0.79, 0.45, 9.7, 10.3, 10.7], "bonds_at_the_saddle": "C–H 1.45 Å", "log10_prefactor": 14.3}, {"step": "HCN* → CH* + N*", "times": "2", "rev-vdW-DF2": [-0.8, 0.97, 3.3, 5.0, 6.3], "r²SCAN+rVV10": [-0.92, 1.04, 2.6, 4.5, 5.8], "optB88-vdW": [-0.84, 0.92, 3.9, 5.5, 6.7], "RPBE": [-0.83, 0.98, 3.2, 5.0, 6.2], "bonds_at_the_saddle": "C–N 2.00 Å", "log10_prefactor": 13.6}, {"step": "CN* → C* + N*", "times": "2", "rev-vdW-DF2": [-0.63, 1.5, -2.3, 0.4, 2.3], "r²SCAN+rVV10": [-0.75, 1.57, -3.1, -0.3, 1.8], "optB88-vdW": [-0.63, 1.48, -2.1, 0.6, 2.5], "RPBE": [-0.54, 1.49, -2.2, 0.5, 2.4], "bonds_at_the_saddle": "C–N 1.85 Å", "log10_prefactor": 13.6}, {"step": "CH2* → CH* + H*", "times": "2", "values": "as above"}, {"step": "CH* → C* + H*", "times": "10", "values": "as above"}, {"step": "2 C* → C2*", "times": "6", "values": "as above"}, {"step": "2 H* → H2*", "times": "15", "rev-vdW-DF2": [1.03, 1.07, 2.5, 4.6, 6.0], "r²SCAN+rVV10": [1.21, 1.23, 0.6, 3.0, 4.8], "optB88-vdW": [1.0, 1.05, 2.8, 4.7, 6.1], "RPBE": [1.06, 2.7, 4.7, 6.1], "bonds_at_the_saddle": "H–H 1.05 Å", "log10_prefactor": 14.0}, {"step": "H2* → H2(g)", "times": "15", "rev-vdW-DF2": [0.43, 0.43, 10.3, 11.0, 11.5], "r²SCAN+rVV10": [0.58, 0.58, 8.8, 9.7, 10.4], "optB88-vdW": [0.37, 0.37, 11.0, 11.5, 11.9], "RPBE": [0.25, 0.25, 12.2, 12.6, 12.8], "log10_prefactor": 14.8}, {"step": "W* → W(s)", "values": "as above"}]}, "by_thermodynamics": {"about": "Each reactant's most favourable overall reaction by itself or with the film, whatever its rate, among the calculated solids and this network's gases, by rev-vdW-DF2's free energy at 300 °C.", "W((CH3)3CN)2(N(CH3)2)2": {"reaction": "19 W(s) + W((CH3)3CN)2(N(CH3)2)2(g) → 4 W2N(s) + 12 WC(s) + 15 H2(g)", "electronic energy, and free energy at 200, 300 and 400 °C with each gas at 1 bar, in eV": {"rev-vdW-DF2": [-3.32, -14.01, -15.5, -17.01], "r²SCAN+rVV10": [-1.7, -12.39, -13.88, -15.39], "optB88-vdW": [-2.78, -13.46, -14.96, -16.47], "RPBE": [2.72, -7.97, -9.46, -10.97]}, "agreement": "The functionals agree on the sign at 300 °C, where they differ by up to 6.04 eV, or 45% of its mean size."}, "CH3OH": {"reaction": "1.362 W(s) + CH3OH(g) → 0.02128 W17O47(s) + WC(s) + 2 H2(g)", "electronic energy, and free energy at 200, 300 and 400 °C with each gas at 1 bar, in eV": {"rev-vdW-DF2": [-1.29, -1.99, -2.04, -2.11], "r²SCAN+rVV10": [-1.2, -1.9, -1.96, -2.02], "optB88-vdW": [-1.41, -2.11, -2.16, -2.23], "RPBE": [-0.6, -1.29, -1.35, -1.41]}, "agreement": "The functionals agree on the sign at 300 °C, where they differ by up to 0.81 eV, or 43% of its mean size."}}, "decomposition_in_the_gas": {"method": "Single points in Gaussian bases in our DFT code, on PBE0-D3(BJ) structures, for the single steps that a search with the learned potential OrbMol-v2 found likeliest. Saddles have transition-state theory's rates, and bonds that break without one a ceiling, from rejoining at every collision. The rates are for 10 Pa of the vapour in 100 Pa of N2, and are forward ones alone, so less is lost where the products rejoin. Surfaces, chains and routes of several steps aren't counted, and can be far faster. Against 5 measured rates of silanes' and aluminium alkyls' eliminations at high pressure, the rates were off by a mean factor of 18.1 in ωB97M-V, 19.8 in PBE0-D3(BJ) and 86.0 in r²SCAN-D4. As free-energy barriers, in ωB97M-V, 8 differences between them of over 0.2 eV (0.68 on average) were 29% off, and 100% had the right sign. So ωB97M-V missed our pass mark (tenfold, with differences under 50% off and 85% right in sign). No transition metal's rate was checked, nor the slowing at low pressure. These rates aren't in the simulation.", "W((CH3)3CN)2(N(CH3)2)2": {"fastest_at_400_°C": "W((CH3)3CN)2(N(CH3)2)2 → W((CH3)3CN)2(CH3NCH2) + HN(CH3)2", "log10 of the calculated channels' forward rate per second at 200, 300 and 400 °C": {"ωB97M-V": [-10.3, -5.3, -1.9], "PBE0-D3(BJ)": [-10.3, -5.1, -1.4], "r²SCAN-D4": [-8.5, -3.5, -0.1], "ωB97M(2)": [-10.2, -5.3, -1.8]}}, "CH3OH": {"fastest_at_400_°C": "CH3OH → CH3 + OH", "log10 of a ceiling on the calculated channels' forward rate per second at 200, 300 and 400 °C": {"ωB97M-V": [-27.2, -20.1, -15.0], "PBE0-D3(BJ)": [-26.3, -19.3, -14.4], "r²SCAN-D4": [-24.5, -17.9, -13.2], "ωB97M(2)": [-27.5, -20.3, -15.2], "CCSD(T)": [-26.8, -19.7, -14.8]}}}}, "simulated_growth": {"about": "Simulated every 25 °C. Growth is the metal's atoms a nm² in the last cycle, and counts from 0.15. It's unlimited, as in chemical vapour deposition, if it's over 30 or if a dose of the precursor by itself still deposits over a quarter as much after 200 to 1,900 s of it, on the shared steps, which lack any traps or routes that this cycle's add. That deposit may then still be changing, by tenfold or more. What one reactant deposits otherwise is named at about that share, and etching is a net loss of the metal. Such rates assume an endless supply of gas. Self-limited growth needn't be saturated, since the cycle may clear the residues that stop a reactant by itself. A window is where growth is self-limited, the metal's share of the deposit is within 9 at.% of the film's, the precursor doesn't go on depositing with its residues, and no foreign solid is named. One is named only if it's favoured at the end of every dose (in unlimited growth, of the precursor's), among the elements and the incomplete set of compounds, nearly all binary, that were calculated. The face also has to hold over one atom a nm² of each of its foreign elements, even if only in whole ligands, so a solid may be favoured within a window too. Of several, the one that gains most for each of its atoms is named, though another may be more stable. All four functionals put every checked deposition from a halide, a carbonyl or RuO4 too far uphill, by about half of its enthalpy's mean size, so a lack of growth, or etching, may be false even where they agree.", "doubt": "The precursor's carbon has no sink in the model's main runs, so any that stays shuts the face, and limits the growth by assumption. A lack of deposition by the precursor alone, or a window's upper end, is therefore no sign that it's stable. In the other limit, if its carbon can also become graphite with no barrier, which may be too easy, the precursor alone first goes on depositing at 450 °C in rev-vdW-DF2. Only bare C atoms and chains become graphite, so any other fragments can jam the face, and delay that by over 100 K.", "rev-vdW-DF2": {"outcomes": {"50 to 550 °C": "no growth of W, with solid C favoured", "575 to 650 °C": "no growth of W, with solid WC favoured"}, "°C": [100, 150, 200, 250, 300, 350, 400], "W in a cycle": [0, 0, 0, 0, 0, 0, 0], "W from the precursor alone, with no sink for its carbon": [0, 0, 0, 0, 0, 0, 0], "W from the precursor alone, if its residues can form solids, and its carbon graphite, with no barrier": [0, 0, 0, 0, 0, 0, 0.022], "C left in broken ligands by its first dose": [12, 12, 11, 10, 10, 9.5, 9.0], "at_400_°C_where_the_cycles_give_no_growth": {"left_on_each_nm2": {"C2*": 7.0, "O*": 5.1}}}, "r²SCAN+rVV10": {"outcomes": {"50 to 650 °C": "no growth of W, with solid C favoured"}, "°C": [100, 150, 200, 250, 300, 350, 400], "W in a cycle": [0, 0, 0, 0, 0, 0, 0], "W from the precursor alone, with no sink for its carbon": [0, 0, 0, 0, 0, 0, 0], "W from the precursor alone, if its residues can form solids, and its carbon graphite, with no barrier": [0, 0, 0, 0, 0, 0, 0], "C left in broken ligands by its first dose": [11, 12, 11, 10, 10, 9.8, 9.5], "at_400_°C_where_the_cycles_give_no_growth": {"left_on_each_nm2": {"C2*": 7.0, "O*": 4.8}}}, "optB88-vdW": {"outcomes": {"50 to 525 °C": "no growth of W, with solid C favoured", "550 to 650 °C": "no growth of W, with solid WC favoured"}, "°C": [100, 150, 200, 250, 300, 350, 400], "W in a cycle": [0, 0, 0, 0, 0, 0, 0], "W from the precursor alone, with no sink for its carbon": [0, 0, 0, 0, 0, 0, 0], "W from the precursor alone, if its residues can form solids, and its carbon graphite, with no barrier": [0, 0, 0, 0, 0, 0, 0.022], "C left in broken ligands by its first dose": [9.0, 12, 11, 10, 9.8, 9.5, 8.8], "at_400_°C_where_the_cycles_give_no_growth": {"left_on_each_nm2": {"C2*": 7.0, "O*": 5.3}}}, "RPBE": {"outcomes": {"50 to 525 °C": "no growth of W, with solid WC favoured", "550 to 650 °C": "no growth of W"}, "°C": [100, 150, 200, 250, 300, 350, 400], "W in a cycle": [0, 0, 0, 0, 0, 0, 0], "W from the precursor alone, with no sink for its carbon": [0, 0, 0, 0, 0, 0, 0], "W from the precursor alone, if its residues can form solids, and its carbon graphite, with no barrier": [0, 0, 0, 0, 0, 0, 0], "C left in broken ligands by its first dose": [1.1, 0.96, 1.1, 2.8, 2.0, 1.3, 0.81], "at_400_°C_where_the_cycles_give_no_growth": {"left_on_each_nm2": {"O*": 9.8, "C2*": 5.3, "N*": 0.22, "C*": 0.063}}}, "rev-vdW-DF2, if every adsorbate crowds every other": {"50 to 125 °C": "no growth of W, with solid WC favoured", "150 to 250 °C": "no growth of W, with solid C favoured", "275 to 650 °C": "no growth of W, with solid WC favoured"}}, "one_simulated_cycle": {"about": "Cycle 100 of rev-vdW-DF2's simulation at 400 °C, on each nm². Only the largest amounts are given.", "doses": [{"dose": "W((CH3)3CN)2(N(CH3)2)2", "gases_given_off_less_taken_up": {}, "left_after_its_purge": {"C2*": 7.0, "O*": 5.1}}, {"dose": "CH3OH", "gases_given_off_less_taken_up": {}, "left_after_its_purge": {"C2*": 7.0, "O*": 5.1}}]}, "simulated_window_up_to_400_°C": {"rev-vdW-DF2": "none", "r²SCAN+rVV10": "none", "optB88-vdW": "none", "RPBE": "none", "agreement": "No functional has one.", "rev-vdW-DF2, if every adsorbate crowds every other": "none"}}